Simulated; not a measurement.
{"formula": "Zn2GaO2N", "space_group": "Cmc2_1", "property": "self-trapping of a carrier as a small polaron", "of": {"carrier": "electron"}, "method": {"name": "r²SCAN supercell at one k-point, searched from several distortions in PBEsol, with the carrier's self-interaction avoided by taking its energy from an orbital of the distorted, neutral cell and its forces from a run with a twentieth of it", "program": "VASP 6.6.1, with our DFT code for the permittivities", "known_error": "In 34 cases in oxides and halides, of which only three were free holes, it agreed with measurement on whether a carrier traps itself."}, "notes": ["A starting distortion around a single atom was calculated for Zn and Ga, and for no other element.", "The remaining notes are on the crystal's structure and ground state.", "The gap of an oxide of Zn, Cd, In or tetravalent Sn in r²SCAN is often half the real one."], "structure": {"cell": {"a": 9.607, "b": 5.59, "c": 5.229}, "sites": [["Zn", "8b", 0.1613, 0.1707, 0], ["Ga", "4a", 0, 0.3443, 0.4941], ["O", "8b", 0.1602, 0.1729, 0.6118], ["N", "4a", 0, 0.3433, 0.1331]], "relaxed_in": "r²SCAN", "starting_structure": "a calculated one from the Alexandria database"}, "values": {"trapping_energy_eV": 0.0}, "ground_state": {"method": "r²SCAN", "program": "our DFT code", "energy_above_hull_meV_per_atom": 18, "magnetic_order": "none"}, "notes_on_the_results": {"notes": ["The supercell has 72 atoms, and its images lie 9.6 Å apart. In that cell, at one mean-value k-point, away from Γ, VASP relaxed three starting distortions with PBEsol, in which none bound the electron, and then the likeliest of them with r²SCAN. In r²SCAN, at that k-point, the undistorted cell's lowest empty orbital is 32% on O, 30% on Zn, 25% on N and 13% on Ga, counting only what lies within spheres about the atoms, which would miss much of it if it is s-like.", "No self-trapped electron was found. From the likeliest starting structure it spread too far to count as localised in both functionals, even when the forces that it exerts on the atoms were artificially increased. So the trapping energy is given as 0. A large polaron, wider than the cell, isn't ruled out."]}, "run_times": {"this_property": ["Our DFT code, r²SCAN single point (12 atoms, 72 k-points): 18 s on 4 vCPUs (AMD EPYC 7R43).", "Our DFT code, r²SCAN DFPT Γ-point phonons, permittivity and Born charges with their ground state (12 atoms, 5×5×5 k-mesh, further k-points of its own for the field's response): 4.1 min on 4 vCPUs (Intel Xeon Platinum 8488C)."]}}